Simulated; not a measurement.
{"formula": "Rh6ZnGa5", "space_group": "Cmmm", "property": "orbital make-up of the electronic states", "method": {"name": "r²SCAN, with Löwdin's projections of the states", "program": "our DFT code", "known_error": "In our tests on 61 crystals, our DFT code and VASP agreed within 0.05 eV on a centre and 1 point on a share nine times in ten, but another choice of orbitals often changes a share by 10 to 60% of itself, and typically moves a centre by 0.1 eV, or by 0.3 for an early metal's d and 0.7 for a metal's p."}, "notes": ["Our DFT code projects the states on free atoms' orbitals, made orthogonal by Löwdin's method, and our own script averages over energy, so counts and shares are approximate.", "A shell's centre is the mean energy of the middle 80% of its filled states, over all its element's atoms, and its marks are the means around their 10% and 90% points. Its count includes its share of the bonds, so a formally empty shell has one too.", "In our tests against measurement (in arXiv:1505.05245 and arXiv:2007.11150), r²SCAN put the d states of Zn and Cd 1.6 to 3.2 eV too high.", "Energies are from the Fermi level, and states are counted down to −12 eV, or −17 for Zn 3d, Ga 4s and Ga 4p. A shell may have gaps between its marks, so its centre is a mean and needn't be a level. Weight in a distant band can pull a mark far out, and the centre too.", "Densities of states are of both spins, and are converged to about 5%, except beside narrow peaks and in dips. Those at the Fermi level are averaged over about 0.1 eV, so beside a steep edge they take in its tail.", "The rest of the states lies in shells that aren't named, such as most elements' outer s, or in no orbital, as between the atoms. Most metals' empty p shells aren't projected on, so their neighbours' counts and shares take in part of that weight."], "structure": {"cell": {"a": 4.234, "b": 12.709, "c": 5.996}, "sites": [["Rh", "4k", 0, 0, 0.2547], ["Rh", "8n", 0, 0.3315, 0.2506], ["Zn", "2b", 0.5, 0, 0], ["Ga", "2c", 0.5, 0, 0.5], ["Ga", "4i", 0, 0.1634, 0], ["Ga", "4j", 0, 0.1668, 0.5]], "relaxed_in": "r²SCAN", "starting_structure": "a calculated one from the Alexandria database"}, "values": {"filled_shells": {"Rh 4d": {"electrons_per_atom": 8.5, "centre_eV": -3.06, "lower_mark_eV": -5.6, "upper_mark_eV": -1.5}, "Zn 3d": {"electrons_per_atom": 10.0, "centre_eV": -7.61, "lower_mark_eV": -8.0, "upper_mark_eV": -6.7}, "Ga 4s": {"electrons_per_atom": 1.0, "centre_eV": -8.16, "lower_mark_eV": -10.2, "upper_mark_eV": -4.9}, "Ga 4p": {"electrons_per_atom": 2.1, "centre_eV": -4.76, "lower_mark_eV": -8.6, "upper_mark_eV": -1.8}}, "states_at_the_fermi_level_per_eV_per_atom": 0.16, "mean_states_per_eV_per_atom_in_ranges_from_the_fermi_level": {"−1.5 to 0 eV": 0.33, "−0.3 to 0 eV": 0.16, "0 to 0.3 eV": 0.21, "0 to 1.5 eV": 0.43}, "shares_at_the_fermi_level_percent": {"Rh 4d": 65, "Ga 4p": 24, "Ga 4s": 3, "the rest": 7}, "states_at_the_fermi_level_per_eV_per_atom_of_its_element": {"Rh 4d": 0.21, "Zn 3d": 0.006, "Ga 4s": 0.013, "Ga 4p": 0.09}}, "ground_state": {"method": "r²SCAN", "program": "our DFT code", "energy_above_hull_meV_per_atom": 0, "magnetic_order": "none"}, "notes_on_the_results": {"notes": ["Within 1.5 eV of the Fermi level the density of states, per eV and atom and averaged over about 0.1 eV, is highest (1.13) at the lower end of that range. Within 1.5 eV of the Fermi level it is lowest (0.15) at −0.15 eV."]}, "run_times": {"this_property": ["Our DFT code, r²SCAN single point with density of states (12 atoms, 486 k-points, 2,816-point k-mesh for the density of states): 45 s on 16 vCPUs (AMD EPYC)."]}}